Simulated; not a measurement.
{"case": "Cl as an interstitial at the interface of Si₀.₅Ge₀.₅ on Si(110)", "method": "The results below are calculated by density functional theory, and not measured. Each follows the name of its functional. The learned potential PET-MAD relaxed 163 starting structures. From its lowest, the roomiest holes and displacements of the best, r²SCAN in our DFT code (PAW, 500 eV, Gaussian smearing of 0.1 eV) relaxed 38 to 0.02 eV/Å on a shifted 3×3 k-mesh, and gave the listed sites' values on 7×7. The cell keeps the clean superlattice's size. HSE06, also in our DFT code, ran on the whole cell at r²SCAN's structures. Its value is its difference from r²SCAN on 2×2, added to r²SCAN's. Taking that on 2×2 with another shift instead moves the energies and shifts that are given by up to 0.02 eV. Band edges are the bulk crystal's in the same functional, placed in the cell by the potential at its atoms. For the lower density, only each region's lowest site, and any undistorted rival of a distorted one, were relaxed again by r²SCAN in a wider cell, with spin where they had it and values on 3×4. The meshes leave a change of under about 0.03 eV between the densities unresolved. A site has spin only where a moment is given. Nothing has spin–orbit coupling.", "check_against_measurements": "Eight partition energies, of B, P and As between Si or Ge and SiGe and of Be and Zn at junctions on GaAs and InP, were compared with values worked out from measured concentrations, after scaling to the measured alloy where that differed. r²SCAN had the preferred side right in all eight and missed them by 0.05 eV (root mean square), and HSE06 by 0.07 eV, against 0.12 eV for guessing no preference. Arsenic was tested only against Ge, and the values on Si are means over two ordered alloys, of which that with 25% Ge gave P no preference. No measurement tested the segregation energies to the interface itself, the shifts, the offsets, any interstitial, any other dopant or host, or any other sort of junction.", "numerical_checks": "In 13 cases at such junctions, r²SCAN single points in VASP came within 0.02 eV of our DFT code's for one segregation energy each and any shift, and a finer k-mesh moved those by up to 0.02 eV. A longer search found no lower site for that energy. In eight more, with Li, Na, Cu, Br, Tl, Pb, Sc and Cd, r²SCAN in VASP came within 0.03 eV.", "limits": "This is one ordered interface at 0 K, with one dopant atom in each cell. It has no steps, dislocations, vacancies, clusters or second phases, which can dominate a real sample, and nothing tests whether so much of the dopant would dissolve.", "interface": "Calculated figures here are r²SCAN's, unless another method is named. The cell is a coherent (110) superlattice of 27 Å of Si and 28 Å of Si₀.₅Ge₀.₅, in the diamond structure, at r²SCAN's lattice constant of Si (a = 5.444 Å). The Si₀.₅Ge₀.₅ is compressed by 1.9% in the plane. The Si₀.₅Ge₀.₅ is an ordered stand-in for the random alloy, in which every atom has two Ge and two Si neighbours. The atoms and the period were relaxed in r²SCAN from the ideal lattice's sites. No intermixed or stepped interface was tried, and there are no dislocations.", "definitions": "The segregation energy is that of the cell with Cl on the lowest site found at the interface, less that with it on the lowest found in one side's interior, both as an interstitial. It is negative where the dopant prefers the interface, which reaches from about 3.9 Å under the boundary to 3.9 Å over it. The boundary is the height at which Si, below, meets Si₀.₅Ge₀.₅. The energies in sites count from that lowest site at the interface. Every cell is neutral and has one dopant, so in an interior too the dopants form a sheet. Its carriers can pass to the other side, 1 to 2 nm away, so that reference isn't a bulk crystal's at a set Fermi level. The shift is the rise that the dopant gives to the bands of Si₀.₅Ge₀.₅ against those of Si, from the electrostatic potential at each side's deep atoms, followed along its slope to the boundary. Only one of the cell's two interfaces is doped. An offset is the edge of Si₀.₅Ge₀.₅ less that of Si. It wasn't tried in place of Si or Ge, where it may lie lower.", "warnings": ["The alloy is one ordered arrangement. In r²SCAN two such alloys on Si departed from a steady trend with Ge by about 0.1 eV in the conduction offset and 0.06 eV in donors' energies, so smaller values needn't have a random alloy's sign."], "dopant_density_in_1e14_per_cm2": 1.19, "segregation_energy_eV": {"from the interior of Si": {"r2SCAN": -0.19, "HSE06": -0.19}, "from the interior of Si₀.₅Ge₀.₅": {"r2SCAN": 0.02, "HSE06": 0.03}}, "band_offset_shift_eV": {"r2SCAN": null, "HSE06": null}, "lowest_site_at_the_interface": {"relaxed_in": "r2SCAN", "place": "the interface", "sort": "as an interstitial", "height_over_the_boundary_A": 2.4, "neighbours": "2 Si at 2.15 to 2.17 Å", "largest_move_of_another_atom_A": 0.8}, "partition_energy_eV": {"inside Si₀.₅Ge₀.₅ less inside Si": {"r2SCAN": -0.21, "HSE06": -0.22}}, "band_offsets_eV": {"r2SCAN": {"clean": {"valence": 0.4, "conduction": -0.02}}, "HSE06": {"clean": {"valence": 0.43, "conduction": -0.05}}}, "at_a_lower_density_in_r2SCAN": {"dopant_density_in_1e14_per_cm2": 0.6, "segregation_energy_eV": {"from the interior of Si": -0.24, "from the interior of Si₀.₅Ge₀.₅": 0.04}, "band_offset_shift_eV": null, "neighbours_at_the_interface": "2 Si at 2.15 to 2.16 Å"}, "sites": [{"relaxed_in": "r2SCAN", "place": "the interior of Si", "sort": "as an interstitial", "height_over_the_boundary_A": -15.8, "neighbours": "2 Si at 2.16 Å", "largest_move_of_another_atom_A": 0.8, "counts_as_the_interface": false, "energy_eV": {"r2SCAN": 0.2}}, {"relaxed_in": "r2SCAN", "place": "the interior of Si", "sort": "as an interstitial", "height_over_the_boundary_A": -15.4, "neighbours": "2 Si at 2.16 to 2.17 Å", "largest_move_of_another_atom_A": 0.8, "counts_as_the_interface": false, "energy_eV": {"r2SCAN": 0.19, "HSE06": 0.19}}, {"relaxed_in": "r2SCAN", "place": "the interface", "sort": "as an interstitial", "height_over_the_boundary_A": -2.9, "neighbours": "10 Si at 2.47 to 2.82 Å", "counts_as_the_interface": true, "energy_eV": {"r2SCAN": 1.83}, "band_offset_shift_eV": {"r2SCAN": null}}, {"relaxed_in": "r2SCAN", "place": "the interface", "sort": "as an interstitial", "height_over_the_boundary_A": -1.0, "neighbours": "9 Si at 2.46 to 2.84 Å and 1 Ge at 2.81 Å", "counts_as_the_interface": true, "energy_eV": {"r2SCAN": 1.79}, "band_offset_shift_eV": {"r2SCAN": null}}, {"relaxed_in": "r2SCAN", "place": "the interface", "sort": "as an interstitial", "height_over_the_boundary_A": 0.4, "neighbours": "2 Si at 2.15 to 2.18 Å", "largest_move_of_another_atom_A": 0.8, "counts_as_the_interface": true, "energy_eV": {"r2SCAN": 0.1, "HSE06": 0.09}, "band_offset_shift_eV": {"r2SCAN": null, "HSE06": null}}, {"relaxed_in": "r2SCAN", "place": "the interface", "sort": "as an interstitial", "height_over_the_boundary_A": 2.4, "neighbours": "2 Si at 2.15 to 2.17 Å", "largest_move_of_another_atom_A": 0.8, "counts_as_the_interface": true, "energy_eV": {"r2SCAN": 0.0, "HSE06": 0.0}, "band_offset_shift_eV": {"r2SCAN": null, "HSE06": null}}, {"relaxed_in": "r2SCAN", "place": "the interior of Si₀.₅Ge₀.₅", "sort": "as an interstitial", "height_over_the_boundary_A": 13.9, "neighbours": "2 Si at 2.16 Å", "largest_move_of_another_atom_A": 0.7, "counts_as_the_interface": false, "energy_eV": {"r2SCAN": -0.02, "HSE06": -0.03}}], "change_in_an_electrons_potential_energy": {"about": "In r²SCAN, with the dopant on that lowest site: the median over the other atoms in slices of 4 Å, against the deep atoms of Si.", "height_over_the_boundary_A": [-25, -21, -17, -13, -10, -6, -2, 2, 6, 10, 14, 18, 22, 26], "eV": [0.01, 0.02, 0.02, 0.01, -0.03, -0.1, -0.22, -0.42, -0.29, -0.18, -0.11, -0.06, -0.03, -0.01]}, "why_null": ["For r²SCAN's shift, HSE06's shift, the lower density's shift and a shift in sites: the doped cell has a partly filled band or bent bands, so that the shift depends on where it's read."], "structures": {"about": "Cartesian positions in Å, both relaxed in r²SCAN. The doped one has the lowest site at the interface, and began from PET-MAD's relaxed structure. Atoms count from 1.", "cell": [[9.4299, 0.0, 0.0], [3.1433, 8.8906, 0.0], [0.0, 0.0, 54.6687]], "boundary_z": 26.69, "clean": ["Si -0.005 0.027 0.717", "Si 6.281 4.472 0.716", "Si 7.075 6.684 0.699", "Si 0.789 2.239 0.699", "Si 7.074 -0.026 0.715", "Si 3.931 4.419 0.716", "Si 3.139 2.206 0.699", "Si 9.425 6.651 0.699", "Si 3.927 7.781 2.624", "Si 7.071 3.336 2.623", "Si 6.283 7.784 2.625", "Si 9.427 3.339 2.625", "Si 6.286 1.110 2.623", "Si 3.143 5.555 2.623", "Si 3.930 1.107 2.626", "Si 10.217 5.553 2.626", "Si 3.141 2.226 4.546", "Si 9.428 6.671 4.546", "Si 7.071 6.665 4.545", "Si 0.784 2.220 4.545", "Si 7.072 0.003 4.551", "Si 3.928 4.448 4.551", "Si -0.001 -0.003 4.551", "Si 6.285 4.442 4.551", "Si 3.927 1.112 6.471", "Si 10.214 5.557 6.471", "Si 6.286 7.778 6.470", "Si 9.429 3.333 6.471", "Si 3.928 7.778 6.476", "Si 7.072 3.333 6.476", "Si 6.284 1.112 6.475", "Si 3.141 5.557 6.475", "Si -0.002 0.000 8.399", "Si 6.285 4.446 8.399", "Si 7.071 6.668 8.397", "Si 0.784 2.223 8.398", "Si 7.070 -0.001 8.399", "Si 3.927 4.445 8.399", "Si 3.141 2.222 8.397", "Si 9.428 6.667 8.398", "Si 3.927 7.779 10.324", "Si 7.070 3.335 10.324", "Si 6.284 7.779 10.323", "Si 9.428 3.334 10.323", "Si 6.285 1.111 10.324", "Si 3.142 5.556 10.324", "Si 3.927 1.111 10.323", "Si 10.214 5.556 10.323", "Si 3.141 2.222 12.249", "Si 9.427 6.668 12.248", "Si 7.070 6.668 12.249", "Si 0.783 2.223 12.249", "Si 7.070 0.000 12.249", "Si 3.926 4.445 12.250", "Si -0.002 0.000 12.249", "Si 6.284 4.445 12.250", "Si 3.927 1.112 14.175", "Si 10.213 5.557 14.175", "Si 6.284 7.780 14.175", "Si 9.428 3.334 14.175", "Si 3.927 7.779 14.174", "Si 7.070 3.334 14.174", "Si 6.285 1.111 14.174", "Si 3.141 5.557 14.175", "Si -0.002 0.000 16.099", "Si 6.284 4.445 16.099", "Si 7.070 6.668 16.100", "Si 0.784 2.223 16.100", "Si 7.071 0.000 16.099", "Si 3.927 4.446 16.100", "Si 3.141 2.223 16.100", "Si 9.428 6.668 16.100", "Si 3.928 7.780 18.024", "Si 7.071 3.335 18.024", "Si 6.285 7.779 18.025", "Si 9.429 3.334 18.026", "Si 6.284 1.112 18.024", "Si 3.141 5.557 18.025", "Si 3.927 1.112 18.025", "Si 10.214 5.557 18.026", "Si 3.142 2.222 19.952", "Si 9.428 6.667 19.952", "Si 7.070 6.670 19.952", "Si 0.784 2.225 19.953", "Si 7.071 -0.001 19.948", "Si 3.928 4.444 19.948", "Si -0.002 0.002 19.948", "Si 6.285 4.447 19.947", "Si 3.931 1.111 21.878", "Si 10.218 5.557 21.878", "Si 6.282 7.781 21.878", "Si 9.425 3.336 21.878", "Si 3.924 7.781 21.872", "Si 7.068 3.335 21.872", "Si 6.287 1.111 21.872", "Si 3.145 5.556 21.871", "Si -0.001 0.000 23.800", "Si 6.286 4.444 23.800", "Si 7.075 6.664 23.797", "Si 0.789 2.219 23.797", "Si 7.069 0.002 23.800", "Si 3.926 4.448 23.799", "Si 3.139 2.228 23.797", "Si 9.426 6.672 23.798", "Si 3.951 7.768 25.707", "Si 7.095 3.322 25.707", "Si 6.302 7.777 25.722", "Si 9.446 3.332 25.723", "Si 6.261 1.124 25.707", "Si 3.118 5.570 25.707", "Si 3.910 1.114 25.724", "Si 10.197 5.559 25.725", "Si 3.135 2.179 27.680", "Si 9.421 6.624 27.680", "Si 7.078 6.714 27.679", "Si 0.792 2.268 27.680", "Ge 7.046 -0.019 27.652", "Ge 3.903 4.426 27.652", "Ge 0.027 0.020 27.653", "Ge 6.314 4.465 27.653", "Si 3.910 1.106 29.634", "Si 10.197 5.550 29.634", "Si 6.304 7.786 29.634", "Si 9.448 3.340 29.634", "Ge 3.934 7.807 29.676", "Ge 7.077 3.361 29.676", "Ge 6.281 1.085 29.675", "Ge 3.138 5.530 29.675", "Si -0.010 -0.020 31.660", "Si 6.276 4.426 31.659", "Ge 7.048 6.665 31.608", "Ge 0.762 2.220 31.610", "Si 7.082 0.020 31.659", "Si 3.939 4.466 31.659", "Ge 3.168 2.227 31.609", "Ge 9.454 6.671 31.609", "Si 3.911 7.775 33.597", "Si 7.055 3.330 33.596", "Ge 6.280 7.756 33.635", "Ge 9.424 3.311 33.637", "Si 6.305 1.117 33.596", "Si 3.161 5.562 33.596", "Ge 3.936 1.135 33.636", "Ge 10.222 5.581 33.636", "Si 3.133 2.206 35.616", "Si 9.420 6.652 35.617", "Si 7.083 6.686 35.616", "Si 0.796 2.240 35.617", "Ge 7.048 0.000 35.573", "Ge 3.906 4.445 35.572", "Ge 0.024 0.000 35.573", "Ge 6.311 4.446 35.573", "Si 3.911 1.108 37.553", "Si 10.198 5.553 37.553", "Si 6.305 7.785 37.554", "Si 9.449 3.340 37.554", "Ge 3.936 7.802 37.600", "Ge 7.080 3.358 37.599", "Ge 6.280 1.089 37.600", "Ge 3.137 5.533 37.599", "Si -0.010 -0.015 39.578", "Si 6.277 4.431 39.577", "Ge 7.048 6.670 39.532", "Ge 0.762 2.225 39.533", "Si 7.083 0.016 39.578", "Si 3.940 4.462 39.578", "Ge 3.167 2.223 39.532", "Ge 9.453 6.668 39.531", "Si 3.911 7.776 41.514", "Si 7.054 3.331 41.514", "Ge 6.280 7.758 41.561", "Ge 9.423 3.313 41.561", "Si 6.305 1.116 41.515", "Si 3.162 5.562 41.514", "Ge 3.937 1.135 41.560", "Ge 10.223 5.581 41.559", "Si 3.133 2.208 43.538", "Si 9.419 6.652 43.538", "Si 7.083 6.684 43.539", "Si 0.796 2.239 43.538", "Ge 7.048 0.001 43.494", "Ge 3.905 4.447 43.493", "Ge 0.024 0.000 43.492", "Ge 6.310 4.445 43.492", "Si 3.909 1.107 45.475", "Si 10.197 5.552 45.475", "Si 6.306 7.783 45.476", "Si 9.450 3.338 45.477", "Ge 3.938 7.803 45.519", "Ge 7.081 3.358 45.519", "Ge 6.278 1.091 45.519", "Ge 3.135 5.535 45.519", "Si -0.011 -0.015 47.496", "Si 6.276 4.430 47.496", "Ge 7.049 6.669 47.456", "Ge 0.761 2.224 47.457", "Si 7.082 0.015 47.495", "Si 3.939 4.460 47.495", "Ge 3.167 2.221 47.456", "Ge 9.455 6.666 47.455", "Si 3.907 7.776 49.432", "Si 7.051 3.331 49.432", "Ge 6.276 7.758 49.482", "Ge 9.419 3.314 49.483", "Si 6.309 1.114 49.433", "Si 3.166 5.559 49.433", "Ge 3.941 1.134 49.483", "Ge 10.228 5.580 49.483", "Si 3.131 2.207 51.458", "Si 9.417 6.652 51.458", "Si 7.083 6.683 51.457", "Si 0.797 2.238 51.458", "Ge 7.046 0.003 51.416", "Ge 3.902 4.449 51.417", "Ge 0.027 -0.004 51.415", "Ge 6.313 4.441 51.415", "Si 3.885 1.119 53.412", "Si 10.172 5.564 53.412", "Si 6.331 7.771 53.412", "Si 9.474 3.326 53.412", "Ge 3.956 7.799 53.439", "Ge 7.099 3.354 53.439", "Ge 6.260 1.093 53.438", "Ge 3.116 5.539 53.439"], "doped": ["Si -0.006 0.020 0.715", "Si 6.280 4.465 0.715", "Si 7.076 6.675 0.701", "Si 0.789 2.230 0.701", "Si 7.075 -0.035 0.718", "Si 3.932 4.410 0.717", "Si 3.137 2.199 0.699", "Si 9.424 6.644 0.698", "Si 3.923 7.778 2.617", "Si 7.066 3.333 2.617", "Si 6.277 7.783 2.617", "Si 9.420 3.338 2.616", "Si 6.280 1.109 2.615", "Si 3.137 5.554 2.614", "Si 3.926 1.104 2.620", "Si 10.213 5.549 2.620", "Si 3.131 2.231 4.529", "Si 9.417 6.677 4.529", "Si 7.061 6.668 4.532", "Si 0.775 2.223 4.532", "Si 7.062 0.006 4.538", "Si 3.918 4.451 4.537", "Si -0.013 0.003 4.535", "Si 6.274 4.448 4.535", "Si 3.912 1.121 6.449", "Si 10.199 5.567 6.450", "Si 6.269 7.790 6.447", "Si 9.412 3.345 6.446", "Si 3.913 7.788 6.454", "Si 7.057 3.343 6.454", "Si 6.268 1.124 6.452", "Si 3.124 5.569 6.451", "Si -0.023 0.019 8.367", "Si 6.263 4.464 8.367", "Si 7.051 6.684 8.369", "Si 0.764 2.239 8.368", "Si 7.051 0.015 8.371", "Si 3.907 4.460 8.369", "Si 3.120 2.240 8.364", "Si 9.406 6.686 8.366", "Si 3.902 7.802 10.287", "Si 7.045 3.356 10.287", "Si 6.258 7.804 10.284", "Si 9.401 3.359 10.282", "Si 6.258 1.136 10.285", "Si 3.114 5.582 10.282", "Si 3.902 1.133 10.284", "Si 10.188 5.579 10.287", "Si 3.109 2.254 12.197", "Si 9.396 6.699 12.201", "Si 7.040 6.696 12.205", "Si 0.754 2.252 12.202", "Si 7.040 0.029 12.206", "Si 3.897 4.474 12.202", "Si -0.034 0.031 12.201", "Si 6.252 4.476 12.201", "Si 3.892 1.146 14.116", "Si 10.178 5.593 14.122", "Si 6.248 7.817 14.120", "Si 9.391 3.373 14.116", "Si 3.892 7.815 14.121", "Si 7.035 3.369 14.121", "Si 6.248 1.149 14.121", "Si 3.104 5.595 14.114", "Si -0.044 0.046 16.034", "Si 6.242 4.490 16.035", "Si 7.030 6.709 16.042", "Si 0.744 2.265 16.035", "Si 7.031 0.042 16.043", "Si 3.887 4.487 16.032", "Si 3.099 2.267 16.027", "Si 9.385 6.713 16.037", "Si 3.883 7.829 17.954", "Si 7.026 3.383 17.954", "Si 6.238 7.828 17.958", "Si 9.381 3.387 17.949", "Si 6.239 1.164 17.958", "Si 3.093 5.610 17.942", "Si 3.883 1.157 17.943", "Si 10.167 5.607 17.959", "Si 3.090 2.282 19.847", "Si 9.374 6.732 19.873", "Si 7.020 6.722 19.884", "Si 0.735 2.280 19.868", "Si 7.023 0.057 19.881", "Si 3.878 4.500 19.855", "Si -0.052 0.060 19.868", "Si 6.233 4.502 19.869", "Si 3.882 1.166 21.752", "Si 10.158 5.630 21.793", "Si 6.226 7.841 21.802", "Si 9.370 3.417 21.772", "Si 3.873 7.843 21.790", "Si 7.015 3.394 21.792", "Si 6.237 1.171 21.805", "Si 3.081 5.624 21.761", "Si -0.052 0.109 23.688", "Si 6.208 4.514 23.699", "Si 7.014 6.725 23.725", "Si 0.731 2.310 23.681", "Si 7.019 0.062 23.738", "Si 3.862 4.520 23.676", "Si 3.085 2.291 23.649", "Si 9.361 6.739 23.719", "Si 3.913 7.912 25.586", "Si 6.993 3.387 25.600", "Si 6.255 7.806 25.680", "Si 9.321 3.415 25.583", "Si 6.238 1.170 25.669", "Si 3.044 5.769 25.489", "Si 3.898 1.122 25.531", "Si 10.134 5.624 25.640", "Si 2.860 2.569 26.997", "Si 9.408 6.620 27.646", "Si 7.068 6.713 27.644", "Si 0.617 2.337 27.528", "Ge 7.013 -0.015 27.634", "Ge 3.852 4.707 27.412", "Ge 0.015 0.036 27.612", "Ge 6.269 4.458 27.605", "Si 4.181 0.678 30.307", "Si 10.192 5.538 29.611", "Si 6.289 7.619 29.675", "Si 9.463 3.320 29.603", "Ge 3.924 7.802 29.677", "Ge 7.063 3.320 29.672", "Ge 6.466 0.966 29.799", "Ge 3.135 5.505 29.635", "Si 0.094 -0.093 31.738", "Si 6.305 4.322 31.710", "Ge 7.081 6.554 31.680", "Ge 0.810 2.162 31.610", "Si 7.212 -0.081 31.783", "Si 3.970 4.395 31.665", "Ge 3.216 2.132 31.948", "Ge 9.500 6.601 31.640", "Si 3.990 7.696 33.668", "Si 7.099 3.248 33.653", "Ge 6.346 7.663 33.725", "Ge 9.473 3.240 33.665", "Si 6.372 1.034 33.688", "Si 3.209 5.491 33.618", "Ge 4.009 1.034 33.907", "Ge 10.268 5.510 33.675", "Si 3.167 2.156 35.794", "Si 9.475 6.574 35.670", "Si 7.143 6.599 35.697", "Si 0.835 2.175 35.668", "Ge 7.110 -0.080 35.657", "Ge 3.949 4.386 35.619", "Ge 0.084 -0.071 35.636", "Ge 6.357 4.369 35.632", "Si 3.955 1.040 37.687", "Si 10.244 5.484 37.607", "Si 6.353 7.717 37.621", "Si 9.485 3.275 37.603", "Ge 3.987 7.741 37.666", "Ge 7.119 3.289 37.662", "Ge 6.323 1.022 37.671", "Ge 3.181 5.476 37.650", "Si 0.029 -0.072 39.635", "Si 6.312 4.370 39.633", "Ge 7.091 6.605 39.595", "Ge 0.797 2.167 39.586", "Si 7.125 -0.045 39.642", "Si 3.978 4.407 39.632", "Ge 3.202 2.171 39.633", "Ge 9.495 6.608 39.581", "Si 3.945 7.725 41.568", "Si 7.085 3.276 41.567", "Ge 6.312 7.705 41.612", "Ge 9.451 3.262 41.606", "Si 6.340 1.063 41.569", "Si 3.196 5.513 41.561", "Ge 3.973 1.080 41.640", "Ge 10.259 5.526 41.608", "Si 3.158 2.164 43.597", "Si 9.447 6.606 43.579", "Si 7.112 6.637 43.585", "Si 0.823 2.195 43.582", "Ge 7.079 -0.048 43.542", "Ge 3.934 4.400 43.537", "Ge 0.053 -0.043 43.537", "Ge 6.338 4.401 43.536", "Si 3.933 1.067 45.525", "Si 10.219 5.513 45.513", "Si 6.330 7.744 45.514", "Si 9.472 3.300 45.511", "Ge 3.963 7.762 45.558", "Ge 7.105 3.316 45.558", "Ge 6.300 1.052 45.556", "Ge 3.156 5.498 45.553", "Si 0.007 -0.047 47.524", "Si 6.293 4.398 47.524", "Ge 7.068 6.634 47.489", "Ge 0.780 2.190 47.488", "Si 7.102 -0.018 47.527", "Si 3.958 4.429 47.526", "Ge 3.185 2.191 47.492", "Ge 9.472 6.636 47.484", "Si 3.920 7.749 49.457", "Si 7.063 3.303 49.457", "Ge 6.287 7.733 49.504", "Ge 9.430 3.288 49.503", "Si 6.323 1.088 49.455", "Si 3.179 5.534 49.454", "Ge 3.956 1.105 49.511", "Ge 10.242 5.551 49.506", "Si 3.139 2.188 51.473", "Si 9.426 6.633 51.471", "Si 7.093 6.662 51.474", "Si 0.806 2.218 51.473", "Ge 7.055 -0.019 51.434", "Ge 3.912 4.427 51.433", "Ge 0.035 -0.022 51.431", "Ge 6.322 4.423 51.430", "Si 3.889 1.104 53.422", "Si 10.175 5.549 53.420", "Si 6.334 7.758 53.419", "Si 9.477 3.313 53.418", "Ge 3.961 7.783 53.448", "Ge 7.104 3.337 53.448", "Ge 6.262 1.080 53.445", "Ge 3.119 5.525 53.445", "Cl 3.591 2.294 29.016"]}, "run_times": ["r²SCAN relaxation in our DFT code, 38 runs (224 to 225 atoms): 163 to 1,210 s each on 16 vCPUs (AMD EPYC).", "search of the dopant's sites with the learned potential PET-MAD (224 atoms): 509 s on 16 vCPUs (Intel Xeon).", "r²SCAN relaxation in our DFT code, 10 runs (225 to 449 atoms): 225 to 1,065 s each on 32 vCPUs (AMD EPYC).", "r²SCAN single point in our DFT code, 17 runs (224 to 449 atoms): 210 to 640 s each on 32 vCPUs (AMD EPYC).", "HSE06 single point in our DFT code, 10 runs (224 to 225 atoms): 135 to 201 s each on 32 vCPUs (AMD EPYC).", "r²SCAN single point in our DFT code, 10 runs (224 to 225 atoms): 70 to 95 s each on 16 vCPUs (AMD EPYC).", "r²SCAN band edges of a bulk crystal in our DFT code, 4 runs (2 to 8 atoms): 4 to 18 s each on 16 vCPUs (AMD EPYC).", "HSE06 band edges of a bulk crystal in our DFT code, 2 runs (2 to 8 atoms): 6 to 24 s each on 16 vCPUs (AMD EPYC)."]}